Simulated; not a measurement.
{"material": "amorphous SiO₂/largely crystalline HfO₂ with an oxide layer of 50% Rb and 50% Tb", "family": "dipole layers between amorphous silica and largely crystalline hafnia", "design": {"dopant": "Rb", "codopant": "Tb", "share": 50}, "added_cations_1e14_per_cm2": {"Rb": 3.63, "Tb": 3.63}, "method": "Learned potentials made this structure. NEP89 quenched the two films, and PET-MAD relaxed them, and then, with every mass set to 25 u, melted the middle of the stack at 5000 K, held it at 3200 K for 4.5 ps, cooled it to 1400 K in 9 ps and then to 100 K, and relaxed it. r²SCAN in our DFT code at 500 eV (PAW, Γ point, dipole correction) then relaxed it for up to 12 steps, towards 0.12 eV/Å. Atoms tagged 0 stayed where the potentials put them, and those tagged 2 moved as one body. The undoped stacks' and crystalline oxides' values were calculated beforehand in our DFT code, with the same PAW files. A threshold shift is the vacuum step of a blank, which is the same stack with a layer of HfO₂, less this stack's. The learned potential is poor for open 4f shells, so it melted Y in place of Tb, and only the DFT relaxation tells the two apart. There Tb is trivalent, with its 4f electrons held in the core, so their levels are left out of the gap.", "check_against_measurements": "This method missed its check: for six elements, differences between mean shifts were 0.32 V off, where 0.25 was allowed and predicting no change gives 0.44. That supports a large change's direction, and not its size. The other quantities are unchecked. No measured shift was compared for Rb. No measured shift was compared for Tb.", "limits": "There is no silicon channel, gate metal or fixed charge, and the layer was put at the interface by hand. The potentials have no explicit long-range electrostatics. PET-MAD's energies favour large dipoles more than r²SCAN's do, so it probably exaggerates differences between layers. The slab's free faces can set its gap. The melt's height is fixed by an assumed volume for each oxide, which the added thickness mostly repeats.", "note": "This is one small glass. Its step scatters from glass to glass by 0.6 to 1.2 V, depending on the layer, so only the mean of many is a prediction. A state's shares are as our DFT code divides it among the atoms, and another division would give other shares.", "caution": "Some of these results are doubtful; see the notes after them.", "zero_of_the_shifts": "The blank only adds HfO₂ to HfO₂, which should shift nothing, yet its vacuum step lies 0.26 ± 0.05 V from that of the stack with no layer, for an unknown cause. So the zero of these shifts is unsure by about that much, and those from the blank were mostly more negative than the measured ones.", "threshold_shift_of_all_cells_V": {"mean": -1.155, "standard_error": 0.095, "cells": 125, "mean_from_the_stack_with_no_layer": -0.887}, "r2SCAN": {"vacuum_step_hafnia_less_silica_eV": -0.482, "slab_gap_eV": 3.939, "highest_filled_state_shares": {"O": 0.91, "Si": 0.0, "Hf": 0.08, "Tb": 0.0, "Rb": 0.01}, "lowest_empty_state_shares": {"O": 0.4, "Si": 0.01, "Hf": 0.59, "Tb": 0.0, "Rb": 0.0}, "threshold_shift_V": -1.309, "largest_force_left_eV_per_angstrom": 0.108, "dopants": {"Rb": {"effective_coordination_number": 6.71, "oxygen_bond_angstrom": 2.96, "share_of_its_oxygens_on_Si": 0.65, "share_of_its_oxygens_on_Hf": 0.35}, "Tb": {"effective_coordination_number": 4.55, "oxygen_bond_angstrom": 2.205, "share_of_its_oxygens_on_Si": 0.4, "share_of_its_oxygens_on_Hf": 0.53}}, "Si_O_Si_bridges": 44, "oxygens_on_one_Si": 8, "O_O_bonds": 0}, "structure_from_the_learned_potentials": {"cell_angstrom": [10.5, 10.5, 29.0], "elements": "O O Si O Si O Si O O O O Si O Si O O Si O O O O O O Si O O O O Si O O O Si Si Si O O Si O O Si O Si O O Si Si O O Si O Si Si O Si Si O O O O O O O O O O O Si O O Si Si Hf O O Hf O Hf Hf O O O O O O Hf O Hf O O O O O Hf Hf O Hf Hf O O Hf Hf O O Hf Hf Hf O O Hf O Hf O O O O O O Hf Hf O O O Hf O Hf O O O O O O O O O O O O Hf O O O Hf Hf O Tb O O Tb Rb Tb Rb O Rb O Rb O O Tb O", "tags": "1110001100010010101011111100111101111010010011000101000010111001101101012222221122122222112122221221112112112121112222121212112111211111211211211111111111111111", "positions_angstrom": [[6.928, 7.769, 12.239], [3.176, 2.77, 9.667], [1.496, 5.891, 10.443], [10.055, 2.446, 8.864], [4.059, 4.326, 5.914], [10.076, 6.903, 7.706], [5.821, 8.432, 13.243], [8.128, 1.154, 12.254], [9.13, 8.247, 5.827], [6.52, 6.773, 7.669], [8.006, 0.011, 5.759], [5.193, 9.567, 10.609], [5.602, 4.932, 5.848], [1.937, 6.441, 5.606], [2.891, 5.364, 9.784], [5.473, 0.71, 6.497], [8.209, 4.967, 11.747], [7.048, 4.171, 7.901], [2.549, 1.318, 12.766], [9.766, 10.467, 7.612], [9.154, 0.341, 10.044], [5.474, 8.227, 9.709], [4.198, 0.097, 9.876], [3.092, 1.17, 9.379], [7.042, 2.519, 10.111], [1.257, 7.346, 9.68], [3.003, 5.303, 5.068], [2.064, 6.485, 7.231], [9.227, 0.137, 11.629], [1.133, 8.94, 19.674], [7.254, 5.139, 10.408], [6.44, 9.632, 14.099], [3.913, 1.186, 6.341], [8.297, 7.773, 11.373], [6.677, 3.954, 9.461], [6.542, 10.44, 10.768], [1.697, 6.003, 12.024], [9.46, 9.825, 6.122], [5.118, 4.277, 9.495], [7.665, 1.368, 7.954], [1.809, 9.397, 5.864], [8.029, 7.848, 9.766], [6.841, 5.403, 6.846], [6.835, 9.361, 7.873], [9.147, 9.039, 11.924], [10.344, 3.43, 10.214], [6.793, 7.977, 8.728], [0.389, 10.054, 5.338], [3.007, 0.001, 5.631], [6.783, 1.468, 11.35], [3.948, 2.685, 5.622], [3.609, 4.181, 8.984], [1.074, 7.456, 8.067], [0.328, 6.162, 5.301], [9.141, 1.09, 8.628], [9.542, 6.713, 6.179], [5.273, 7.279, 14.224], [3.537, 4.511, 7.395], [5.573, 2.018, 12.173], [5.488, 1.268, 15.284], [0.391, 4.878, 9.765], [3.166, 1.264, 7.786], [1.465, 8.93, 7.426], [9.146, 3.72, 11.28], [1.797, 0.655, 10.212], [2.218, 7.992, 5.102], [0.155, 0.532, 12.261], [6.165, 10.351, 15.574], [8.254, 5.712, 6.066], [0.947, 2.836, 11.237], [6.946, 0.243, 7.003], [1.427, 1.362, 11.658], [9.791, 8.878, 23.494], [2.787, 2.381, 21.926], [8.036, 4.785, 23.921], [8.039, 0.97, 22.406], [9.785, 2.383, 21.923], [4.538, 0.97, 22.409], [4.51, 5.046, 18.502], [8.02, 1.175, 20.183], [2.787, 7.628, 21.909], [1.039, 10.022, 23.926], [9.739, 1.237, 18.158], [8.042, 10.027, 23.927], [9.789, 5.101, 22.107], [6.289, 8.879, 23.498], [6.287, 10.355, 22.117], [1.04, 6.216, 22.389], [6.147, 3.886, 18.112], [4.554, 3.654, 20.074], [4.535, 10.026, 23.932], [3.175, 8.878, 17.933], [9.794, 7.629, 21.907], [2.789, 3.634, 23.507], [6.288, 3.637, 23.502], [8.036, 2.341, 23.878], [2.912, 2.375, 19.759], [9.787, 3.635, 23.505], [9.79, 10.355, 22.111], [6.28, 6.388, 18.346], [4.608, 10.262, 18.582], [7.988, 5.124, 18.222], [4.54, 2.339, 23.883], [4.6, 5.752, 16.441], [6.178, 7.634, 19.856], [1.039, 0.97, 22.405], [9.618, 2.518, 19.752], [1.087, 6.412, 20.218], [1.038, 7.58, 23.865], [9.934, 7.599, 19.722], [1.039, 4.779, 23.923], [3.841, 7.626, 16.417], [7.832, 5.013, 16.274], [9.354, 9.21, 18.67], [6.289, 5.102, 22.101], [8.041, 7.586, 23.86], [6.284, 2.381, 21.922], [2.79, 5.099, 22.109], [2.765, 7.741, 19.699], [8.039, 6.219, 22.387], [4.451, 8.899, 20.084], [4.54, 4.783, 23.923], [8.068, 6.73, 20.243], [2.788, 8.877, 23.497], [0.997, 1.658, 20.202], [7.969, 0.105, 18.27], [1.034, 2.336, 23.88], [4.475, 6.354, 20.204], [9.674, 6.482, 18.084], [6.15, 1.183, 18.243], [6.291, 7.632, 21.908], [2.888, 6.488, 18.06], [5.12, 9.4, 16.44], [4.222, 4.246, 14.039], [0.774, 9.898, 16.465], [2.693, 3.851, 18.416], [4.542, 7.585, 23.86], [4.718, 9.024, 12.105], [6.246, 2.592, 19.725], [2.788, 10.353, 22.113], [9.059, 6.392, 11.745], [4.558, 1.122, 20.262], [4.539, 6.218, 22.388], [0.9, 10.409, 18.213], [9.891, 3.9, 18.356], [2.343, 5.406, 14.183], [7.634, 10.401, 16.285], [1.053, 4.645, 15.589], [6.135, 5.214, 14.939], [9.43, 2.614, 15.442], [4.284, 2.131, 13.777], [4.8, 5.894, 11.64], [7.369, 4.778, 13.078], [9.41, 8.1, 15.738], [2.818, 0.9, 18.363], [1.801, 8.857, 12.915], [2.486, 7.362, 15.095], [6.581, 9.238, 18.817], [1.034, 5.144, 17.653], [7.936, 3.758, 19.906]]}, "structure_after_r2SCAN": {"cell_angstrom": [10.5, 10.5, 29.0], "elements": "O O Si O Si O Si O O O O Si O Si O O Si O O O O O O Si O O O O Si O O O Si Si Si O O Si O O Si O Si O O Si Si O O Si O Si Si O Si Si O O O O O O O O O O O Si O O Si Si Hf O O Hf O Hf Hf O O O O O O Hf O Hf O O O O O Hf Hf O Hf Hf O O Hf Hf O O Hf Hf Hf O O Hf O Hf O O O O O O Hf Hf O O O Hf O Hf O O O O O O O O O O O O Hf O O O Hf Hf O Tb O O Tb Rb Tb Rb O Rb O Rb O O Tb O", "tags": "1110001100010010101011111100111101111010010011000101000010111001101101012222221122122222112122221221112112112121112222121212112111211111211211211111111111111111", "positions_angstrom": [[6.847, 7.776, 12.193], [3.114, 2.748, 9.659], [1.471, 5.888, 10.411], [10.055, 2.446, 8.864], [4.059, 4.326, 5.914], [10.076, 6.903, 7.706], [5.743, 8.513, 13.143], [7.942, 1.153, 12.202], [9.13, 8.247, 5.827], [6.52, 6.773, 7.669], [8.006, 0.011, 5.759], [5.094, 9.536, 10.52], [5.602, 4.932, 5.848], [1.937, 6.441, 5.606], [2.852, 5.341, 9.749], [5.473, 0.71, 6.497], [8.142, 4.978, 11.746], [7.048, 4.171, 7.901], [2.457, 1.182, 12.626], [9.766, 10.467, 7.612], [9.077, 0.322, 10.026], [5.43, 8.198, 9.641], [4.002, -0.012, 9.841], [2.985, 1.151, 9.366], [7.052, 2.528, 10.065], [1.26, 7.361, 9.669], [3.003, 5.303, 5.068], [2.064, 6.485, 7.231], [9.086, 0.171, 11.617], [0.905, 9.349, 19.206], [7.22, 5.158, 10.382], [6.349, 9.828, 13.809], [3.913, 1.186, 6.341], [8.241, 7.779, 11.377], [6.654, 3.961, 9.452], [6.421, 10.445, 10.627], [1.679, 6.046, 11.972], [9.46, 9.825, 6.122], [5.089, 4.238, 9.484], [7.665, 1.368, 7.954], [1.809, 9.397, 5.864], [8.02, 7.855, 9.765], [6.841, 5.403, 6.846], [6.835, 9.361, 7.873], [9.055, 9.07, 11.937], [10.302, 3.463, 10.205], [6.793, 7.977, 8.728], [0.389, 10.054, 5.338], [3.007, 0.001, 5.631], [6.64, 1.462, 11.242], [3.948, 2.685, 5.622], [3.581, 4.15, 8.982], [1.074, 7.456, 8.067], [0.328, 6.162, 5.301], [9.141, 1.09, 8.628], [9.542, 6.713, 6.179], [5.232, 7.434, 14.219], [3.537, 4.511, 7.395], [5.333, 2.009, 11.894], [5.56, 1.624, 14.911], [0.339, 4.908, 9.734], [3.166, 1.264, 7.786], [1.465, 8.93, 7.426], [9.108, 3.747, 11.274], [1.62, 0.684, 10.114], [2.218, 7.992, 5.102], [-0.005, 0.63, 12.228], [6.095, 10.659, 15.224], [8.254, 5.712, 6.066], [0.916, 2.884, 11.223], [6.946, 0.243, 7.003], [1.299, 1.368, 11.588], [9.484, 9.278, 23.047], [2.48, 2.78, 21.478], [7.729, 5.184, 23.474], [7.732, 1.37, 21.959], [9.478, 2.783, 21.476], [4.231, 1.37, 21.962], [4.143, 5.406, 18.1], [7.709, 1.615, 19.77], [2.48, 8.028, 21.462], [0.732, 10.422, 23.479], [9.411, 1.767, 17.717], [7.735, 10.427, 23.48], [9.482, 5.501, 21.659], [5.982, 9.279, 23.051], [5.98, 10.755, 21.67], [0.734, 6.616, 21.942], [5.85, 4.352, 17.644], [4.25, 4.036, 19.634], [4.228, 10.426, 23.485], [3.025, 9.238, 17.495], [9.487, 8.029, 21.459], [2.482, 4.034, 23.06], [5.981, 4.037, 23.055], [7.73, 2.741, 23.431], [2.603, 2.742, 19.328], [9.48, 4.035, 23.058], [9.483, 10.755, 21.664], [5.827, 6.918, 17.732], [4.352, 10.657, 18.156], [7.766, 5.596, 17.925], [4.233, 2.739, 23.435], [4.052, 5.853, 15.975], [5.862, 8.031, 19.388], [0.732, 1.369, 21.958], [9.311, 2.955, 19.363], [0.794, 6.838, 19.769], [0.732, 7.98, 23.418], [9.677, 8.068, 19.317], [0.732, 5.178, 23.476], [3.777, 7.935, 16.081], [7.789, 5.352, 16.013], [9.129, 9.756, 18.41], [5.982, 5.502, 21.654], [7.735, 7.986, 23.413], [5.977, 2.781, 21.475], [2.484, 5.499, 21.662], [2.514, 8.164, 19.278], [7.732, 6.619, 21.94], [4.183, 9.314, 19.689], [4.233, 5.183, 23.476], [7.741, 7.096, 19.734], [2.482, 9.277, 23.05], [0.684, 2.012, 19.754], [7.705, 0.543, 17.896], [0.728, 2.736, 23.432], [4.197, 6.737, 19.784], [9.389, 7.019, 17.664], [5.883, 1.607, 17.78], [5.984, 8.032, 21.461], [2.647, 6.886, 17.677], [4.963, 9.807, 16.057], [4.14, 4.351, 13.742], [0.453, 10.371, 16.101], [2.338, 4.244, 18.05], [4.235, 7.985, 23.413], [4.614, 8.977, 11.999], [5.939, 2.996, 19.275], [2.482, 10.753, 21.666], [8.994, 6.405, 11.766], [4.279, 1.526, 19.814], [4.232, 6.618, 21.941], [0.555, 10.888, 17.837], [9.625, 4.467, 18.156], [2.392, 5.661, 14.149], [7.545, 10.668, 15.936], [0.832, 4.981, 15.31], [5.944, 5.235, 14.921], [9.298, 2.96, 14.969], [4.091, 2.261, 13.55], [4.763, 5.931, 11.567], [7.269, 4.762, 13.045], [9.269, 8.475, 15.229], [2.544, 1.286, 17.928], [1.7, 8.856, 12.415], [2.424, 7.788, 14.77], [6.338, 9.683, 18.477], [0.739, 5.641, 17.314], [7.593, 4.174, 19.499]]}, "notes_on_the_results": {"known_limit": "Where our DFT code holds a lanthanide's 4f shell in the core, it uses pslibrary's PAW files with an added f projector. That projector was set by agreement with VASP, so a repeat in VASP isn't wholly independent. "}, "run_times": ["melt and quench of 2 cells with the learned potential PET-MAD, 64 runs (160 atoms): 2,003 to 4,885 s each on 4 vCPUs (AMD EPYC, Intel Xeon).", "r²SCAN relaxation in our DFT code, 125 runs (160 atoms): 117 to 984 s each on 16 vCPUs (AMD EPYC, Intel Xeon).", "HSE06 single point in our DFT code, 4 runs (160 atoms): 508 to 634 s each on 16 vCPUs (AMD EPYC)."]}